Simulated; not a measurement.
{"formula": "Ni3CrS4", "space_group": "P-43m", "property": "band gap", "method": {"name": "HSE06, without phonons or spin–orbit coupling", "program": "The DFT code, with its own PAW data", "known_error": "In our tests on 44 magnetic insulators of 3d metals, HSE06 missed the measured gap, mostly an edge of absorption, by 0.7 eV on average, and was usually too wide."}, "notes": ["HSE06 can open a false gap in a magnetic chalcogenide, pnictide or intermetallic compound of V, Cr, Fe, Co or Ni that is really a metal, or make a real gap far too wide: in one of our tests three times the measured one.", "The remaining notes are on the crystal's structure and ground state.", "Without a U, r²SCAN can turn an insulating sulfide or selenide with moments into a metal, as r²SCAN did GaV₄S₈ in our tests, though most such metals had no gap in HSE06 either.", "r²SCAN can give a metal moments that are too large, or that the real one lacks, and can choose the wrong order."], "caution": "Some of these results are doubtful; see the notes after them.", "structure": {"cell": {"a": 5.176}, "sites": [["Ni", "3c", 0, 0.5, 0.5], ["Cr", "1b", 0.5, 0.5, 0.5], ["S", "4e", 0.2597, 0.2597, 0.2597]], "relaxed_in": "r²SCAN", "starting_structure": "a calculated one from the Open Quantum Materials Database"}, "values": {"band_gap_eV": 0.49, "gap_type": null, "least_direct_gap_eV": null, "sizes_of_the_largest_moments_within_atomic_spheres_μB": {"Cr": 1.57, "Ni": 1.13, "S": 0.12}}, "ground_state": {"method": "r²SCAN", "program": "dft", "energy_above_hull_meV_per_atom": 73, "band_gap_eV": 0.0, "magnetic_order": "ferrimagnetic"}, "notes_on_the_results": {"notes": ["By itself the majority spin has a gap of 2.25 eV, and the minority spin one of 0.49.", "The band edges were sought over the whole zone, but the least direct gap wasn't.", "HSE06's state is the lowest that the DFT code found in a search among other orbitals, spin states and valences, in the ground state's cell and magnetic order.", "It lies 65 meV per atom below the state that HSE06 reaches without a search, which has no gap.", "Its electrons have less symmetry than the structure, which wasn't relaxed in that state.", "A distortion would probably widen the gap.", "The search can miss a lower state, and doesn't try orders of the charges or orbitals that need a larger cell.", "The gap is from a k-mesh of 108 points, and changes by under 1% on one of 256.", "The moments change markedly in HSE06: one on Cr is 1.57 μB, against 0.33 μB in r²SCAN."]}, "run_times": {"this_property": ["HSE06 single point (8 atoms, 108 k-points, spin-polarised): 25 s on 16 vCPUs (Intel Xeon).", "HSE06 search for a lower state of the electrons (8 atoms, 108 k-points, spin-polarised): 9.0 min on 16 vCPUs (Intel Xeon).", "HSE06 single point with a search for the band edges (8 atoms, 108 k-points, spin-polarised): 35 s on 16 vCPUs (Intel Xeon).", "HSE06 single point with a search for the band edges, on a denser k-mesh (8 atoms, 256 k-points, spin-polarised): 99 s on 16 vCPUs (Intel Xeon).", "Together these used 3.1 vCPU-hours."]}}